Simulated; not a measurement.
{"formula": "HfAs8O18", "space_group": "C2/c", "property": "refractive index and optical absorption", "method": {"name": "r²SCAN by independent particles, moved to HSE06's gap, without excitons, local fields, phonons or spin–orbit coupling", "program": "dft", "known_error": "In our tests on 54 crystals with direct gaps over 1.2 eV, it missed the refractive index measured below the gap by 3% on average, while Abbe numbers were about a quarter too high, and absorption near the edge was often only half the measured."}, "notes": ["Coordinates of k are in the reciprocal axes of the conventional cell.", "The remaining notes are on the crystal's structure and ground state.", "The gap in r²SCAN is typically 20 to 30% too narrow, by our tests."], "structure": {"cell": {"a": 17.928, "b": 4.88, "c": 17.132, "beta": 98.29}, "sites": [["Hf", "4e", 0, 0.2089, 0.25], ["As", "8f", 0.0029, 0.284, 0.6007], ["As", "8f", 0.125, 0.3014, 0.4823], ["As", "8f", 0.1425, 0.2919, 0.7741], ["As", "8f", 0.1953, 0.3327, 0.1364], ["O", "8f", 0.0355, 0.0245, 0.8559], ["O", "8f", 0.0458, 0.4593, 0.1542], ["O", "8f", 0.0672, 0.1385, 0.5476], ["O", "8f", 0.0687, 0.3878, 0.9718], ["O", "8f", 0.0898, 0.4639, 0.3072], ["O", "8f", 0.0984, 0.0259, 0.7276], ["O", "8f", 0.1955, 0.4354, 0.5558], ["O", "8f", 0.2021, 0.1931, 0.8572], ["O", "8f", 0.206, 0.4108, 0.7153]], "relaxed_in": "r²SCAN", "starting_structure": "a guess, made by putting other elements into another crystal's structure, and relaxing or resizing it with learned potentials"}, "values": {"refractive_index_at_long_wavelengths": 1.87, "electronic_permittivity": 3.48, "refractive_index_at_589_nm": 1.9, "refractive_index_at_589_nm_by_polarisation": {"along b": 1.87, "at 30° from c": 1.89, "at 39° from a": 1.93}, "birefringence_at_long_wavelengths": 0.054, "birefringence_at_589_nm": 0.059, "abbe_number": 38, "onset_of_direct_absorption_at_1_per_μm_eV": 5.38, "onset_above_band_gap_eV": 0.23, "onset_of_direct_absorption_at_10_per_μm_eV": 5.69, "direct_absorption_at_589_nm_per_μm": 0, "efficiency_of_an_ideal_solar_cell_0.5_μm_thick_by_direct_absorption_percent": 0.0}, "ground_state": {"method": "r²SCAN", "program": "dft", "energy_above_hull_meV_per_atom": 0, "magnetic_order": "none"}, "notes_on_the_results": {"notes": ["Every transition is moved up by 1.00 eV, which makes the least direct gap 5.25 eV, as in HSE06. The band gap in HSE06 is 5.15 eV, and without phonons nothing is absorbed between the two.", "The transition across r²SCAN's least direct gap, at the zone-boundary point k = (0.5, 0.5, 0), is forbidden or nearly so: its Kane energy 2|p|²/m is under 0.01 eV. The first transition at that point whose mean Kane energy is 1 eV or more lies 1.20 eV higher.", "The polarisations' onsets lie close together: their spread, from where one reaches 1 per μm to where all do, is 0.03 eV.", "Up to 12 eV, the mean ε₂, smoothed by 0.1 eV, has peaks of 4.2 at 6.9 eV and 3.7 at 8.6 eV.", "The onsets share the error of HSE06's gap. In our tests on crystals other than halides to which it gave 4 to 6 eV, HSE06 missed 14 measured band gaps by 0.4 eV on average, nearly always too narrow, and 28 edges of absorption by as much, either way."]}, "run_times": {"this_property": ["HSE06 single point with band energies (54 atoms, 15 k-points, bands at 7 k-points): 99 s on 32 vCPUs (Intel Xeon).", "r²SCAN single point with independent-particle optics (54 atoms, 24 k-points, 423 bands, k·p interpolation between the k-points): 84 s on 16 vCPUs (AMD EPYC).", "r²SCAN single point with independent-particle optics (54 atoms, 24 k-points, 1 k-point for the optics, 102 empty bands): 61 s on 16 vCPUs (Intel Xeon).", "Together these used 91 vCPU-minutes."]}}